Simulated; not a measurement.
{"formula": "Sr2ZnIn7", "space_group": "P-4m2", "property": "plasma frequency and Fermi velocity", "method": {"name": "r²SCAN", "program": "The DFT code and BoltzTraP2 26.3.1", "known_error": "In our tests on 28 metals, its plasma frequencies missed the measured ones by 13% in the median and were mostly too high, most of all in the magnets Fe and FeSn, at 1.7 and 2.6 times the measured."}, "notes": ["BoltzTraP2 interpolated the bands from 3200 irreducible k-points. The sums over the Fermi surface are at 300 K, without spin–orbit coupling. The plasma frequency is Drude's, unscreened. All electrons are taken to have one mean free path λ, which isn't calculated. Correlations that make electrons heavier are left out."], "values": {"plasma_frequency_eV": 4.42, "rms_fermi_velocity_1e5_m_per_s": 9.09, "resistivity_times_mean_free_path_1e-16_ohm_m2": 24.4, "lowest_plasma_frequency_eV": 2.46, "highest_plasma_frequency_eV": 5.13, "resistivity_times_mean_free_path_along_best_axis_1e-16_ohm_m2": 18.8, "resistivity_times_mean_free_path_along_worst_axis_1e-16_ohm_m2": 61.7}, "structure": {"cell": {"a": 4.771, "c": 12.188}, "sites": [["Sr", "2g", 0, 0.5, 0.2399], ["Zn", "1a", 0, 0, 0], ["In", "1b", 0.5, 0.5, 0], ["In", "1c", 0.5, 0.5, 0.5], ["In", "1d", 0, 0, 0.5], ["In", "2g", 0, 0.5, 0.6421], ["In", "2g", 0, 0.5, 0.871]], "relaxed_in": "r²SCAN", "starting_structure": "a calculated one from the Alexandria database"}, "ground_state": {"method": "r²SCAN", "program": "dft", "energy_above_hull_meV_per_atom": 26, "magnetic_order": "none"}, "notes_on_the_results": {"notes": ["The plasma frequency is 5.13 eV in the ab plane and 2.46 along c, with a root mean square of 4.42. On their own k-mesh, these sums have 0.25 states per eV and atom at the Fermi level.", "The resistivity times λ is 18.8 × 10⁻¹⁶ Ω m² in the ab plane and 61.7 along c, with a harmonic mean of 24.4."]}, "run_times": {"this_property": ["r²SCAN single point with band energies (10 atoms, 192 k-points, bands at 40 k-points): 33 s on 4 vCPUs (AMD EPYC).", "r²SCAN single point with band energies, 11 runs (10 atoms, 192 k-points): from 13 s (bands at 192 k-points) to 75 s (bands at 1,600 k-points) on 16 vCPUs (AMD EPYC), summing to 7.5 min.", "BoltzTraP2, band interpolation and Boltzmann transport, 5 runs (10 atoms, 6 bands): from 7 s (40 irreducible k-points) to 18 s (1,245 irreducible k-points) on 4 vCPUs (AMD EPYC), summing to 49 s.", "BoltzTraP2, band interpolation and Boltzmann transport (10 atoms, 6 bands, 3,200 irreducible k-points): 52 s on 32 vCPUs (AMD EPYC).", "Together these used 2.5 vCPU-hours."]}}